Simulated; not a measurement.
{"formula": "Ba4B2ON4", "space_group": "Cmce", "property": "point defect", "of": {"defect": "interstitial H"}, "method": {"name": "HSE06 supercell at one k-point, with the atoms held where r²SCAN left them after a search in PBEsol, and corrected for its size", "program": "VASP 6.6.1, with our DFT code for the band gap and the permittivities, and pydefect 0.10.1 for the correction", "known_error": "Hydrogen's levels were 0.09 eV from measured ones on average in eight semiconductors, though in wide gaps it came out deep where a shallow state is also seen."}, "notes": ["Charges from +1 to −1 were calculated, in a supercell of 66 atoms whose images lie 10.3 Å apart. There, at one mean-value k-point, away from Γ, VASP relaxed eleven defect structures with PBEsol, and then, with r²SCAN, the best at each charge that the defect held. A relaxation stops, often at its first step in the second functional, once it is predicted to gain under 4 meV more in the first or 8 meV in the second, and that gain is counted. One that runs out of steps may have up to 50 meV left. The size correction (after Kumagai and Oba) uses a static permittivity of 16.3 to 18.0 by axis.", "Only its likeliest places were calculated, so a lower one may have been missed. Only the nearest neighbours are listed, so longer bonds may be left out.", "The remaining notes are on the crystal's structure and ground state.", "The gap in r²SCAN is typically 20 to 30% too narrow, by our tests."], "caution": "Some of these results are doubtful; see the notes after them.", "values": {"host_band_gap_eV": 4.0, "stable_charges": [1, -1], "transition_levels": [{"charges": "+1/-1", "above_valence_band_eV": 2.43, "below_conduction_band_eV": 1.58}]}, "structure": {"cell": {"a": 15.813, "b": 7.295, "c": 7.323}, "sites": [["Ba", "8d", 0.1741, 0, 0], ["Ba", "8f", 0, 0.1936, 0.3065], ["B", "8d", 0.3623, 0, 0], ["O", "4a", 0, 0, 0], ["N", "16g", 0.1342, 0.13, 0.6289]], "relaxed_in": "r²SCAN", "starting_structure": "a measured one from the Crystallography Open Database"}, "ground_state": {"method": "r²SCAN", "program": "our DFT code", "energy_above_hull_meV_per_atom": 0, "magnetic_order": "none"}, "notes_on_the_results": {"notes": ["VASP then ran HSE06 on four of the defect's structures and on the perfect cell, with the atoms held. Those are the states that were stable in r²SCAN or might become so, and the hybrid hasn't tested any other charge. The valence-band top is the perfect cell's highest level, moved by r²SCAN's step from its k-point to the true top, and the gap of 4.0 eV is HSE06's by our DFT code.", "As the Fermi level rises through the gap, the defect's charge goes from +1 to −1. (+1/−1) lies 2.43 eV above the valence-band top and 1.58 eV below the conduction-band bottom. It takes more than one electron at once (negative U), and there the charge 0 lies 0.89 eV higher.", "Counting from the valence-band top, the study from r²SCAN's energies, in the same gap, has (+1/−1) at 2.36 eV.", "At a charge of +1, it has 1 N at 1.02 Å. At a charge of −1, it has 4 Ba at 2.57 to 2.87 Å, 2 N at 2.80 Å and 2 B at 3.02 Å.", "HSE06 often makes so wide a gap too narrow, by a few tenths of an eV or, in the widest, by over 2 eV, so levels may lie further from one edge or both than is given, and one just inside the true gap may be missed."]}, "run_times": {"this_property": ["Our DFT code, r²SCAN single point (22 atoms, 36 k-points): 8 s on 4 vCPUs (AMD EPYC).", "Our DFT code, HSE06 single point with band energies, 2 runs (22 atoms, 3×3×3 k-mesh): 55 s (bands at 1 k-point) and 2.9 min (bands at 2 k-points) on 16 vCPUs.", "Our DFT code, r²SCAN single point with band energies (22 atoms, 48 k-points, bands at 4 k-points): 15 s on 4 vCPUs (AMD EPYC).", "Our DFT code, r²SCAN DFPT Γ-point phonons, permittivity and Born charges with their ground state (22 atoms, 36 k-points, further k-points of its own for the field's response): 55 s on 16 vCPUs (AMD EPYC).", "pydefect, finite-size charge corrections, 22 runs: 2 to 6 s each on 4 vCPUs (AMD EPYC), summing to 60 s.", "Its runs, timed or not, include those on the perfect crystal, and the semilocal search for the defect's structures."]}}